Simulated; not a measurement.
{"film": "amorphous In–Zn oxide (In:Zn = 1:3)", "defect": "one H in an oxygen vacancy", "method": "Plane-wave PAW DFT in VASP 6.6.1, with the potentials In_d, Ga_d_GW, Zn, O and H, at 450 eV, in a periodic amorphous cell of about 72 metal atoms, made self-consistent at the one k-point (¼, ¼, ¼). Each run begins with a rough one in PBEsol, which in a charged cell gives a BRMIX warning, as it starts from neutral atoms. Every run is a single point at a structure that r²SCAN relaxed in our DFT code, in a cell that a learned potential had quenched. A defect's structure is a minimum from a search about one site. It needn't be the lowest there, nor its charge the stable one. The cell has one defect for about 100 O, and a uniform background cancels any charge. Its O are matched to the perfect film's by the least movement, which also names any vacant site, and a distance from the defect is from the nearest of that site and its H. r²SCAN and LAK are meta-GGAs, and HSE06 is a screened hybrid. A hyperfine coupling, as ESR or ENDOR sees it, is between the cell's one unpaired electron and a nucleus, with the atoms at rest, scalar relativity and no spin–orbit coupling. It has an isotropic (Fermi contact) part and a dipolar one, and its principal values include both. The core's polarisation is included for O, and left out for the metals. The nuclear g-factors are 5.586 for ¹H, −0.758 for ¹⁷O, 1.231 for ¹¹⁵In, 1.344 for ⁶⁹Ga and 0.350 for ⁶⁷Zn, from PySCF's table. An atom's spin is that within its own sphere, so the atoms' spins add up to less than one, and H's small sphere holds only about 37% of a neutral H atom's. The spread is the share of the atoms over which the spin lies, by the participation ratio of their spins' sizes. The pattern's standard deviation is that in field of all the ESR lines together, resolved splittings included, from the couplings of all the cell's In, Ga and H, taken as those isotopes, over all directions, at a g of 2 and in a much greater field. It isn't one line's width, and where one nucleus gives most of it, ESR may see separate lines. In, Ga and Zn count as bonded to O within 2.65, 2.35 and 2.5 Å, and to H within 2.45, 2.2 and 2.25, and H to O within 1.3.", "film's_making": "The film is modelled by 7 cubic, periodic and stoichiometric cells of 153 atoms, with no surface and no hydrogen of their own. A learned potential cooled each from a melt, at 30 K/ps from 1,900 to 700 K, at no pressure. Most compositions were cooled more slowly, but those like this one then tend to crystallise. 3 more of this film's cells were dropped for beginning to crystallise. r²SCAN relaxed the cells to zero pressure, though a cube keeps a shear stress of about 1 GPa, and aged them: it put a vacancy (neutral, and +2) or a proton at each O, or a hydride beside each metal atom, relaxed, undid that and relaxed again, and kept any form that was over 0.04 eV lower with no O–O or metal–metal bond. A wider search can still find lower ones. A sputtered or ALD film isn't made so, and its structure may differ.", "known_errors": "Such a form is almost never the stable one, and many sites have none. Of about 2,100, 99% lay over the mean of the two neighbouring charges in HSE06, and a neutral H atom by 1.7 to 3.2 eV. In eight small radicals in r²SCAN, each element's largest principal values were on average within 3% of those of PySCF with all electrons. In another, whose spin lies in a p orbital of O, r²SCAN's isotropic part there was 50% too large, and HSE06's 4%. At a Zn with spin in its d shell, the core's term that is left out can exceed the isotropic coupling. In six defects' cells in r²SCAN, four k-points moved the largest isotropic coupling by at most 3%, though in three the gap closed, so a larger cell, which wasn't tried, might not hold the electron so. LAK's and HSE06's values are at r²SCAN's structure, and would differ at their own. No second code has repeated a film.", "lab_check": "Against the largest principal values at ten nuclei, of interstitial Zn in ZnSe, H in CaF₂, muonium in MgO and the radicals ZnH, GaO and InO, HSE06's median miss was 5%, with eight within 30%, which passes our bars of 15% and three quarters. r²SCAN's was 5%, and LAK's 6%. But the only Ga and In among them, in GaO and InO, were 46 and 68% too small in HSE06, 30 and 44% in r²SCAN, and 10 and 12% in LAK. We found no measured coupling of a vacancy, or in a film.", "series": "Hyperfine couplings: single H atoms in oxygen vacancies in amorphous In–Zn oxide (In:Zn = 1:3)", "cell": {"name": "cell 6, site 104", "atoms_with_no_defect": "In18 Zn54 O81", "side_Å": 12.46, "film's_density_g/cm³": 6.03}, "charge": "0", "hydrogen_is": "H on metal", "metals_about_the_vacant_site_in_the_perfect_film": "Zn4", "atoms_within_4_Å_of_the_defect_or_described_below,_by_their_numbers_in_this_cell,_xyz_in_Å": "the vacant site: 0.05 -0.64 0.36; H 152: 0.00 0.00 0.00; Zn 49: 0.48 1.36 0.82; Zn 44: -1.44 -0.24 -0.81; O 119: 0.42 -2.65 0.42; Zn 62: -0.67 -1.79 1.90; Zn 33: 1.86 -2.34 -0.73; O 106: 2.51 1.01 0.91; O 139: -1.87 -2.05 -1.29; O 91: -1.66 1.51 -1.91; O 101: -2.89 0.65 0.15; O 102: 2.30 -0.82 -1.71; O 125: -0.01 3.03 -0.09; O 116: 0.18 1.40 2.72; O 80: -2.02 -0.58 2.68; Zn 71: 2.76 1.04 -1.01; O 105: 0.91 -1.77 3.15; Zn 38: -1.01 -3.71 -0.33; Zn 48: 1.60 -3.21 1.98; In 2: -2.11 2.72 -0.18; Zn 55: -0.02 2.19 -2.71; O 128: 3.04 -2.50 0.92; O 84: -1.51 -3.63 1.68; Zn 18: 1.16 -0.74 -3.39; In 10: 1.69 0.24 3.54; O 98: 1.91 2.06 -2.40; Zn 63: 3.57 -0.76 1.46; Zn 41: -3.61 -0.58 1.48; Zn 52: 2.29 -5.21 -1.13; In 17: 1.91 4.06 -1.83; O 144: 3.37 -5.60 0.46", "about_this_form": ["This form is a minimum in r²SCAN, but not in HSE06. Relaxing it in HSE06 in our DFT code led to another structure, with a move of 0.6 Å. All values here, HSE06's included, are at r²SCAN's structure.", "A wider search in r²SCAN has since found a lower form at this site and charge.", "In r²SCAN this form's highest filled level lies over the conduction edge or within 0.3 eV of it, so in a larger cell the band may take its electrons.", "The perfect film here is a lower form of the cell, to which the search for this defect led."], "electrons": "one more than O²⁻, OH⁻, H⁻ and H₂ need", "spin's_spread": {"r²SCAN": 0.067, "LAK": 0.06, "HSE06": 0.049}, "atom_with_the_most_spin_in_its_sphere": {"r²SCAN": "Zn 52", "LAK": "Zn 52", "HSE06": "Zn 52"}, "nuclei,_which_are_any_H_and_the_atoms_with_the_most_spin_or_contact_density": [{"nucleus": "¹H of atom 152", "neighbours_(and_how_many_O_each_metal_has)": "Zn at 1.66 Å (3 O), Zn at 1.67 Å (3 O); nearest O at 2.72 and 2.85 Å", "spin_in_s,_p_and_d": {"r²SCAN": "0.002 0.000 0.000", "LAK": "0.002 0.000 0.000", "HSE06": "0.002 0.000 0.000"}, "isotropic_coupling_MHz": {"r²SCAN": 8.8, "LAK": 7.1, "HSE06": 6.0}, "principal_values_MHz": {"r²SCAN": [8.1, 8.3, 10.0], "LAK": [6.3, 6.6, 8.3], "HSE06": [5.2, 5.5, 7.3]}}, {"nucleus": "⁶⁷Zn of atom 52", "neighbours": "O at 1.96, 1.99 and 2.04 Å; nearest metal Zn at 2.79 Å", "from_the_defect_Å": 5.29, "in_the_perfect_film": "O at 1.92, 1.96, 1.98 and 2.18 Å; nearest metal Zn at 2.88 Å", "moved_from_there_Å": 0.33, "spin_in_s,_p_and_d": {"r²SCAN": "0.089 0.062 -0.007", "LAK": "0.097 0.068 -0.010", "HSE06": "0.098 0.065 -0.005"}, "isotropic_coupling_MHz": {"r²SCAN": 409, "LAK": 429, "HSE06": 433}, "principal_values_MHz": {"r²SCAN": [399, 399, 429], "LAK": [418, 418, 450], "HSE06": [422, 423, 454]}}, {"nucleus": "⁶⁷Zn of atom 33", "neighbours": "O at 1.85, 1.87 and 2.04 Å; nearest metal Zn at 2.87 Å", "from_the_defect_Å": 2.71, "in_the_perfect_film": "O at 1.87, 1.92, 2.05 and 2.08 Å; nearest metal Zn at 2.72 Å", "moved_from_there_Å": 0.67, "spin_in_s,_p_and_d": {"r²SCAN": "0.021 0.033 0.014", "LAK": "0.020 0.034 0.015", "HSE06": "0.026 0.036 0.012"}, "isotropic_coupling_MHz": {"r²SCAN": 95, "LAK": 87, "HSE06": 110}, "principal_values_MHz": {"r²SCAN": [86, 91, 109], "LAK": [77, 82, 102], "HSE06": [100, 104, 125]}}, {"nucleus": "¹⁷O of atom 119", "neighbours_(and_how_many_O_each_metal_has)": "Zn at 1.87 Å (3 O), Zn at 1.94 Å (4 O), Zn at 2.03 Å (4 O), Zn at 2.04 Å (4 O)", "from_the_defect_Å": 2.04, "in_the_perfect_film": "Zn at 1.92 Å (4 O), Zn at 1.92 Å (4 O), Zn at 1.95 Å (4 O), Zn at 2.25 Å (4 O)", "moved_from_there_Å": 1.41, "spin_in_s,_p_and_d": {"r²SCAN": "0.004 0.037 0.000", "LAK": "0.004 0.040 0.000", "HSE06": "0.004 0.035 0.000"}, "isotropic_coupling_MHz": {"r²SCAN": -32.1, "LAK": -34.9, "HSE06": -35.3}, "principal_values_MHz": {"r²SCAN": [-24.9, -25.1, -46.5], "LAK": [-27.5, -27.7, -49.4], "HSE06": [-28.1, -28.2, -49.5]}}, {"nucleus": "¹⁷O of atom 144", "neighbours_(and_how_many_O_each_metal_has)": "Zn at 1.91 Å (4 O), Zn at 1.93 Å (4 O), Zn at 1.96 Å (3 O), Zn at 2.01 Å (4 O)", "from_the_defect_Å": 5.97, "in_the_perfect_film": "Zn at 1.91 Å (4 O), Zn at 1.94 Å (4 O), Zn at 1.96 Å (4 O), Zn at 1.97 Å (4 O)", "moved_from_there_Å": 0.09, "spin_in_s,_p_and_d": {"r²SCAN": "0.003 0.030 0.000", "LAK": "0.004 0.033 0.000", "HSE06": "0.004 0.030 0.000"}, "isotropic_coupling_MHz": {"r²SCAN": -31.0, "LAK": -32.1, "HSE06": -34.5}, "principal_values_MHz": {"r²SCAN": [-24.7, -25.1, -43.1], "LAK": [-25.8, -26.0, -44.5], "HSE06": [-28.0, -28.4, -47.2]}}, {"nucleus": "⁶⁷Zn of atom 62", "neighbours": "O at 1.97, 2.02, 2.03 and 2.03 Å; nearest metal Zn at 2.69 Å", "from_the_defect_Å": 2.05, "in_the_perfect_film": "O at 1.97, 1.98, 2.00 and 2.07 Å; nearest metal Zn at 2.83 Å", "moved_from_there_Å": 0.25, "spin_in_s,_p_and_d": {"r²SCAN": "0.004 0.002 0.001", "LAK": "0.004 0.002 0.001", "HSE06": "0.004 0.002 0.001"}, "isotropic_coupling_MHz": {"r²SCAN": 19.4, "LAK": 18.4, "HSE06": 17.3}, "principal_values_MHz": {"r²SCAN": [18.7, 19.0, 20.5], "LAK": [17.7, 17.9, 19.7], "HSE06": [16.8, 16.9, 18.3]}}, {"nucleus": "¹¹⁵In of atom 17", "neighbours": "O at 2.09, 2.09, 2.11, 2.17 and 2.43 Å; nearest metal Zn at 2.83 Å", "from_the_defect_Å": 4.85, "in_the_perfect_film": "O at 2.08, 2.09, 2.10 and 2.12 Å; nearest metal Zn at 2.95 Å", "moved_from_there_Å": 0.35, "spin_in_s,_p_and_d": {"r²SCAN": "0.004 0.001 0.000", "LAK": "0.003 0.001 0.000", "HSE06": "0.004 0.001 0.000"}, "isotropic_coupling_MHz": {"r²SCAN": 120, "LAK": 96, "HSE06": 109}, "principal_values_MHz": {"r²SCAN": [119, 119, 122], "LAK": [94, 95, 98], "HSE06": [107, 108, 111]}}], "ESR_pattern's_standard_deviation_mT": {"whole": {"r²SCAN": 16.9, "LAK": 12.5, "HSE06": 13.7}, "without_the_nucleus_that_adds_most": {"r²SCAN": 11.6, "LAK": 7.7, "HSE06": 7.9}}, "run_times": ["r²SCAN single point with spin, and hyperfine couplings, in VASP (153 atoms): 1,378 s on 16 vCPUs (Intel Xeon).", "LAK single point with spin, and hyperfine couplings, in VASP (153 atoms): 1,376 s on 16 vCPUs (Intel Xeon).", "HSE06 single point with spin, and hyperfine couplings, in VASP (153 atoms): 2,755 s on 32 vCPUs (AMD EPYC)."]}